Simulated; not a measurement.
{"formula": "NaBr", "space_group": "Fm-3m", "property": "an insulator's onset of absorption, refractive index and limiting solar efficiency", "method": {"name": "an absorption spectrum, starting from the crystal as relaxed in r²SCAN+rVV10", "program": "dft", "settings": {"gap": "own", "wavelength": 589, "thickness": 500}, "run_in": "r²SCAN+rVV10", "by_quantity": ["optical gap: r²SCAN+rVV10 with independent particles and r²SCAN+rVV10's gap, where absorption reaches 1 per μm", "birefringence: r²SCAN+rVV10 with independent particles and r²SCAN+rVV10's gap, at 589 nm; in size", "birefringence: r²SCAN+rVV10 with independent particles and r²SCAN+rVV10's gap, at long wavelengths; in size", "electronic permittivity: r²SCAN+rVV10 with independent particles and r²SCAN+rVV10's gap", "refractive index: r²SCAN+rVV10 with independent particles and r²SCAN+rVV10's gap, at 589 nm", "refractive index: r²SCAN+rVV10 with independent particles and r²SCAN+rVV10's gap, at long wavelengths"], "in_general": "Direct transitions are summed as independent particles, usually on r²SCAN's bands, and all are moved by one shift, to the chosen method's least direct gap. Excitons, local fields, phonons and spin–orbit coupling are left out. Abbe numbers are typically a quarter too high, and absorption near the edge is often only half the measured. The DFT code gives the shifted dielectric function and the gap's transitions, from few k-points, since it interpolates by k·p theory. Our own scripts work out the absorption, indices, Kane energy and a film's limiting efficiency under NREL's ASTM G173 spectrum."}, "structure": {"cell": {"a": 5.897}, "sites": [["Na", "4a", 0, 0, 0], ["Br", "4b", 0.5, 0.5, 0.5]], "relaxed_in": "r²SCAN+rVV10", "starting_structure": "a measured one from the Crystallography Open Database"}, "values": {"photon_energy_at_which_absorption_reaches_1_per_μm_in_eV": 5.01, "height_of_the_onset_of_absorption_above_the_band_gap_in_eV": 0.01, "Kane_energy_of_the_transition_across_the_least_direct_gap_in_eV": 10.63, "spread_of_the_onset_of_absorption_between_polarisations_in_eV": 0, "absorption_coefficient_at_589_nm_in_per_μm": 0, "limiting_solar_efficiency_of_a_film_500_nm_thick_in_%": 0, "refractive_index_at_589_nm": 1.75, "refractive_index_at_589_nm_if_that_lies_below_the_direct_gap": 1.75, "long-wave_refractive_index_by_independent_particles": 1.72, "electronic_permittivity_by_independent_particles": 2.96, "birefringence_at_589_nm": 0, "birefringence_at_589_nm_if_that_lies_below_the_direct_gap": 0, "long-wave_birefringence_by_independent_particles": 0, "Abbe_number": 32.2}, "notes_on_the_results": {"notes": ["Optical spectrum by independent particles, in the DFT code with r²SCAN+rVV10, without excitons, local fields, phonons or spin–orbit coupling. The least direct gap is the same as in r²SCAN+rVV10, 4.99 eV. That is also its band gap.", "The transition across r²SCAN+rVV10's least direct gap, at Γ, is allowed: its Kane energy 2|p|²/m is 10.63 eV, as a mean over polarisations. That is summed over the 3 transitions within about 0.03 eV of the lowest.", "Averaged over polarisations, absorption reaches 1 per μm (10⁴ cm⁻¹) at 5.01 eV, which is 0.01 eV above the band gap of 4.99 eV, and 10 per μm at 5.84 eV. At 589 nm (2.10 eV) there is none.", "Up to 12 eV, the mean ε₂ has peaks of 6.5 at 8.3 eV and 5.2 at 10.3 eV.", "With the ions held, the mean permittivity is 2.96 in the static limit, for a long-wave index of 1.72. At 589 nm the refractive index is 1.75. The index rises by 0.0234 from 656 to 486 nm, for an Abbe number of 32.2.", "So wide a gap takes little sunlight: a film 500 nm thick would have a limiting efficiency of 0.0%."]}, "run_times": {"this_calculation": ["r²SCAN+rVV10 single point with independent-particle optics, 2 runs (2 atoms, 7×7×7 k-mesh): 3 s (1 k-point for the optics, 7 empty bands) and 5 s (11 empty bands) on 4 vCPUs (Intel Xeon)."]}}